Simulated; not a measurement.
{"formula": "Nb14VMo", "space_group": "P4/mmm", "property": "magnetic moments under pressure", "method": {"name": "r²SCAN, from cells of slightly less and more volume with the shape and atoms relaxed, at 0 K", "program": "dft", "known_error": "In our tests of r²SCAN on three strongly magnetic metals, the net moment's fall with pressure was within 12% of the measured one in two of them, but three times too small in YFe₂, and in 29 crystals whose d ln m/d ln V was 1 or more, another meta-GGA found no magnetic order in half, and typically differed by a factor of two in the rest."}, "notes": ["The remaining notes are on the crystal's structure and ground state.", "r²SCAN can give a metal moments that are too large, or that the real one lacks, and can choose the wrong order."], "caution": "Some of these results are doubtful; see the notes after them.", "structure": {"cell": {"a": 6.551, "c": 6.578}, "sites": [["Nb", "1a", 0, 0, 0], ["Nb", "1c", 0.5, 0.5, 0], ["Nb", "2e", 0, 0.5, 0.5], ["Nb", "2f", 0, 0.5, 0], ["Nb", "8r", 0.2513, 0.2513, 0.2541], ["V", "1b", 0, 0, 0.5], ["Mo", "1d", 0.5, 0.5, 0.5]], "relaxed_in": "r²SCAN", "starting_structure": "a calculated one from the Alexandria database"}, "values": {"log_moment_slope_with_log_volume": 2.4, "hydrostatic_bulk_modulus_GPa": 174}, "ground_state": {"method": "r²SCAN", "program": "dft", "energy_above_hull_meV_per_atom": 18, "magnetic_order": "antiferromagnetic"}, "notes_on_the_results": {"notes": ["Those differ slightly, which adds to the error of any difference between the runs, and can by itself fail a check.", "With 2% less and more volume (steps of 0.02 in ln V), and the shape and atoms relaxed, in the same magnetic order, the pressure changes by +3.60 and −3.37 GPa, which is a bulk modulus of 174 GPa. Each 1% of volume changes a by 0.33% and c by 0.35%.", "The integral of the spin density's size, which is 0.22 μB per atom, changes by −4.93% when squeezed and by +4.67% when stretched, so d ln m/d ln V is 2.40."]}, "run_times": {"this_property": ["r²SCAN relaxation in a fixed cell, 4 runs (32 atoms, 200 k-points, spin-polarised): from 77 s (1 step) to 3.9 min (3 steps) on 16 vCPUs, summing to 9.1 min.", "r²SCAN relaxation in a fixed cell (32 atoms, 200 k-points, spin-polarised, 3 steps): 36 min on 16 vCPUs (AMD EPYC).", "Together these used 12 vCPU-hours."]}}